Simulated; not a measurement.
{"formula": "Ta6V3Fe3C2", "space_group": "Imm2", "property": "Bader charges", "method": {"name": "r²SCAN, with Bader's analysis of the density", "program": "our DFT code", "known_error": "In our tests on over 100 crystals, our DFT code's and VASP's mean charges of an element differed by 0.01 e in the median, and by about 0.3 e at most, in perchlorates, where our DFT code's match a calculation with all the electrons."}, "notes": ["Sites are numbered by element in the order of the structure's list, and are given only where an element's atoms differ by 0.05 e or more.", "A Bader charge is not an oxidation state: in a salt it's usually smaller, and in an alloy it also counts how the atoms share the space.", "Our own script averages the atoms' charges, and gives any maximum of the density on a bond between two like atoms of a non-metal or metalloid to those atoms.", "Electrons between the atoms, as in an electride, count as an atom's unless the density has a maximum there.", "The values leave out spin–orbit coupling.", "The remaining notes are on the crystal's structure and ground state.", "r²SCAN puts the magnetic metals Cr, Fe and Co too low in energy beside many of their compounds, so one that has been made can seem unstable, most of all where that element is among its competing phases.", "r²SCAN can give a metal moments that are too large, or that the real one lacks, and can choose the wrong order."], "caution": "The crystal's structure or ground state is in some doubt; see the notes after the results.", "values": {"mean_charges_e": {"Ta": 0.94, "V": 0.42, "Fe": -0.89, "C": -2.12}, "charges_of_unlike_sites_e": {"Ta1": 1.06, "Ta2": 0.85, "Ta3": 0.86, "Ta4": 1.0, "Ta5": 0.98, "Ta6": 0.91, "V1": 0.39, "V2": 0.38, "V3": 0.48, "Fe1": -1.12, "Fe2": -0.61, "Fe3": -0.94}, "mean_basin_volumes_Å3": {"Ta": 15.1, "V": 11.7, "Fe": 14.8, "C": 11.1}}, "structure": {"cell": {"a": 8.143, "b": 8.179, "c": 11.547}, "sites": [["Ta", "2a", 0, 0, 0], ["Ta", "2a", 0, 0, 0.3758], ["Ta", "2b", 0, 0.5, 0.1295], ["Ta", "2b", 0, 0.5, 0.7463], ["Ta", "8e", 0.1881, 0.1883, 0.1904], ["Ta", "8e", 0.1893, 0.3095, 0.9397], ["V", "4c", 0.1581, 0, 0.6108], ["V", "4d", 0, 0.1567, 0.7705], ["V", "4d", 0, 0.3428, 0.3655], ["Fe", "4c", 0.2544, 0, 0.8167], ["Fe", "4c", 0.3375, 0, 0.0235], ["Fe", "4d", 0, 0.252, 0.5649], ["C", "4c", 0.253, 0, 0.3152], ["C", "4d", 0, 0.2494, 0.065]], "relaxed_in": "r²SCAN", "starting_structure": "a calculated one from the Materials Project"}, "ground_state": {"method": "r²SCAN", "program": "our DFT code", "energy_above_hull_meV_per_atom": 62, "magnetic_order": "antiferromagnetic", "kind_of_order_is_decided_in_this_method": false}, "notes_on_the_results": {"notes": ["The remaining notes are on the crystal's structure and ground state.", "The magnetic order is undecided, since the lowest states are too close to rank with confidence."]}, "run_times": {"this_property": ["Our DFT code, r²SCAN single point with Bader charges (56 atoms, 108 k-points, spin-polarised): 22 min on 16 vCPUs (Intel Xeon)."]}}